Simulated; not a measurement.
{"formula": "Sc2CoIr3Si4", "space_group": "P-4m2", "property": "orbital make-up of the electronic states", "method": {"name": "r²SCAN, with Löwdin's projections of the states", "program": "our DFT code", "known_error": "In our tests on 61 crystals, our DFT code and VASP agreed within 0.05 eV on a centre and 1 point on a share nine times in ten, but another choice of orbitals often changes a share by 10 to 60% of itself, and typically moves a centre by 0.1 eV, or by 0.3 for an early metal's d and 0.7 for a metal's p."}, "notes": ["Our DFT code projects the states on free atoms' orbitals, made orthogonal by Löwdin's method, and our own script averages over energy, so counts and shares are approximate.", "A shell's centre is the mean energy of the middle 80% of its filled states, over all its element's atoms, and its marks are the means around their 10% and 90% points. Its count includes its share of the bonds, so a formally empty shell has one too.", "Energies are from the Fermi level, and states are counted down to −12 eV, or −17 for Sc 3d and Si 3p. A shell may have gaps between its marks, so its centre is a mean and needn't be a level. Weight in a distant band can pull a mark far out, and the centre too.", "Densities of states are of both spins, and are converged to about 5%, except beside narrow peaks and in dips. Those at the Fermi level are averaged over about 0.1 eV, so beside a steep edge they take in its tail.", "The rest of the states lies in shells that aren't named, such as most elements' outer s, or in no orbital, as between the atoms. Most metals' empty p shells aren't projected on, so their neighbours' counts and shares take in part of that weight.", "The d shell of Sc is wide enough to take in part of the neighbours' states, so its weight in the filled states and at the Fermi level can be too high.", "These states are calculated without spin–orbit coupling, which would split Ir 5d.", "The remaining notes are on the crystal's structure and ground state.", "r²SCAN puts the magnetic metals Cr, Fe and Co too low in energy beside many of their compounds, so one that has been made can seem unstable, most of all where that element is among its competing phases."], "structure": {"cell": {"a": 3.913, "c": 9.988}, "sites": [["Sc", "2g", 0, 0.5, 0.2394], ["Co", "1a", 0, 0, 0], ["Ir", "1b", 0.5, 0.5, 0], ["Ir", "2g", 0, 0.5, 0.6376], ["Si", "1c", 0.5, 0.5, 0.5], ["Si", "1d", 0, 0, 0.5], ["Si", "2g", 0, 0.5, 0.872]], "relaxed_in": "r²SCAN", "starting_structure": "a calculated one from the Alexandria database"}, "values": {"filled_shells": {"Sc 3d": {"electrons_per_atom": 1.8, "centre_eV": -2.26, "lower_mark_eV": -6.7, "upper_mark_eV": -0.2}, "Co 3d": {"electrons_per_atom": 8.0, "centre_eV": -1.72, "lower_mark_eV": -3.8, "upper_mark_eV": -0.7}, "Ir 5d": {"electrons_per_atom": 8.2, "centre_eV": -3.69, "lower_mark_eV": -6.2, "upper_mark_eV": -1.5}, "Si 3p": {"electrons_per_atom": 2.9, "centre_eV": -4.37, "lower_mark_eV": -7.6, "upper_mark_eV": -0.9}}, "states_at_the_fermi_level_per_eV_per_atom": 0.57, "mean_states_per_eV_per_atom_in_ranges_from_the_fermi_level": {"−1.5 to 0 eV": 0.69, "−0.3 to 0 eV": 0.68, "0 to 0.3 eV": 0.43, "0 to 1.5 eV": 0.49}, "shares_at_the_fermi_level_percent": {"Sc 3d": 32, "Si 3p": 24, "Ir 5d": 22, "Co 3d": 12, "the rest": 10}, "states_at_the_fermi_level_per_eV_per_atom_of_its_element": {"Sc 3d": 0.91, "Co 3d": 0.66, "Ir 5d": 0.42, "Si 3p": 0.35}}, "ground_state": {"method": "r²SCAN", "program": "our DFT code", "energy_above_hull_meV_per_atom": 71, "magnetic_order": "none"}, "notes_on_the_results": {"notes": ["Within 1.5 eV of the Fermi level the density of states, per eV and atom and averaged over about 0.1 eV, is highest (0.96) at −1.30 eV. Within 1.5 eV of the Fermi level it is lowest (0.38) at +0.30 eV."]}, "run_times": {"this_property": ["Our DFT code, r²SCAN single point with density of states (10 atoms, 324 k-points, 2,023-point k-mesh for the density of states): 30 s on 16 vCPUs (AMD EPYC)."]}}